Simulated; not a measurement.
{"formula": "MgF2", "space_group": "P4_2/mnm", "property": "relaxed structure and formation energy", "method": {"name": "r²SCAN", "program": "dft", "known_error": "On oxides and halides in our tests, it missed measured formation enthalpies by 0.07 eV per atom and volumes by 1% on average. Its competing phases and elements may have used one too. Put on one zero, their energies agreed within 0.13 meV per atom in nine of ten, but about one magnetic run in fifty ended in another state."}, "notes": ["A learned potential took the relaxation's first steps, and DFT finished it. No distortion of lower symmetry was looked for, except any that an order of spins or orbitals brings, so the crystal may be unstable against one.", "The hull is built from a list of measured and predicted phases of these elements, in the same method. Most of those were relaxed by a learned potential and then loosely by DFT, which in a few left the potential's cell as it was.", "The formation energy is relative to hcp Mg and F₂ molecules.", "The gap of a halide in r²SCAN is typically 25 to 35% too narrow, by our tests."], "values": {"formation_energy_eV_per_atom": -3.835, "energy_above_hull_meV_per_atom": 0, "cohesive_energy_eV_per_atom": 4.99, "band_gap_eV": 8.07, "gap_is_direct": true, "least_direct_gap_eV": 8.07, "density_g_per_cm3": 3.18, "volume_Å3_per_atom": 10.85, "magnetic_order": "none", "dimensions_of_bonding": 3, "is_polar": false, "nearest_neighbours_Å": {"Mg–F": 1.98}, "neighbours": {"Mg": "6 F (2 at 1.98 and 4 at 1.99 Å) [MgF₆ octahedron, angles 80 to 100°]", "F": "3 Mg (1 at 1.98 and 2 at 1.99 Å)"}, "shortest_distances_of_other_pairs_Å": {"Mg–Mg": 3.05}, "lowest_mixture_of_other_formulas": [{"formula": "F2", "space_group": "C2/c", "share_of_atoms": 0.667, "formation_energy_eV_per_atom": -0.048, "structure_is_from": "the Materials Project"}, {"formula": "Mg", "share_of_atoms": 0.333}], "energy_above_that_mixture_meV_per_atom": -3803}, "measured": ["Measured at an unlisted temperature: a = 4.625 Å and c = 3.052 Å (Baur, Acta Crystallographica, 1956; COD 9007434). The relaxed volume is 0.3% smaller. In the measured cell, the relaxed fractional coordinates put every atom within 0.01 Å of its measured place.", "The measured enthalpy of formation is −3.884 eV per atom, at 298 K, taken here to be of the form with space group P4_2/mnm (quoted by Vasiliu et al., The Journal of Physical Chemistry A, 2018).", "The measured band gap is 12.4 eV, at an unstated temperature, by reflectance, taken here to be of the form with space group P4_2/mnm (quoted by Isidorsson et al., arXiv:cond-mat/0305418, 2003).", "The measured bulk modulus is 101.9 GPa, at 298 K, by ultrasonic pulse superposition, on a single crystal (Jones, thesis, 1976).", "The measured isotropic shear modulus is 54.7 GPa, at 298 K, by ultrasonic pulse superposition, on a single crystal (Jones, thesis, 1976).", "The measured hardness is about 4.07 GPa, a Knoop hardness, near room temperature, on a single crystal (quoted by Cho et al., arXiv:2605.29079, 2026).", "The measured Debye temperature is 626 K (quoted by Jones, thesis, 1976).", "The measured melting point is 1536 K (quoted by Shang et al., arXiv:2505.10692, 2025).", "The measured heat capacity is 20.53 J/(K·mol of atoms), at 298 K (quoted by the CRC Handbook of Chemistry and Physics, 2000).", "The measured standard entropy is 19.07 J/(K·mol of atoms), at 298 K (quoted by the CRC Handbook of Chemistry and Physics, 2000).", "The measured linear thermal expansion is 11 × 10⁻⁶/K, at room temperature (quoted by Schick et al., arXiv:1701.03966, 2017).", "The measured highest Raman-active phonon that isn't an LO mode is 515 cm⁻¹, at room temperature, by Raman scattering, on a single crystal (Porto et al., Physical Review, 1967).", "The measured static permittivity is 5.29, at 300 K, by the two-fluid substitution method, on a polycrystal (Fontanella et al., Journal of Applied Physics, 1974).", "The measured static permittivity is 4.83, along c, at 300 K, by the method of substitution, on a single crystal (Fontanella et al., Journal of Applied Physics, 1974).", "The measured static permittivity is 5.5, in the basal plane, at 300 K, by the method of substitution, on a single crystal (Fontanella et al., Journal of Applied Physics, 1974).", "The measured refractive index is 1.39, for visible light polarised along c (assessed by Fleischer et al., U.S. Geological Survey Bulletin 1627, 1984).", "The measured refractive index is 1.378, for visible light polarised in the basal plane (assessed by Fleischer et al., U.S. Geological Survey Bulletin 1627, 1984).", "The measured quadrupole coupling of its Mg atoms is 3.51 MHz, for ²⁵Mg, by nuclear magnetic resonance, on a powder (Sadoc et al., arXiv:1105.1645, 2011).", "The measured isotropic chemical shift of its F atoms is −197.3 ppm, relative to CFCl₃, by magic-angle-spinning NMR (Sadoc et al., arXiv:1105.1645, 2011).", "The measured isotropic chemical shift of its Mg atoms is −4 ppm, relative to aqueous MgCl₂, by magic-angle-spinning NMR, on a powder (Sadoc et al., arXiv:1105.1645, 2011).", "The measured asymmetry of the field gradient of its Mg atoms is 0.32, at the Mg site, by nuclear magnetic resonance, on a powder (Sadoc et al., arXiv:1105.1645, 2011).", "The measured elastic constants are C₁₁ = 140.8 GPa, C₁₂ = 90 GPa, C₁₃ = 63.5 GPa, C₃₃ = 205.3 GPa, C₄₄ = 56.7 GPa and C₆₆ = 95.7 GPa, at 298 K, by ultrasonic pulse superposition, on a single crystal (Jones, thesis, 1976).", "A measured enthalpy of formation is usually for about 298 K, and from the elements in their standard states. It includes zero-point motion and the heat that the compound and its elements take up from 0 K, which a calculated formation energy leaves out.", "A measured gap includes the effects of vibrations and of spin–orbit coupling, which usually narrow it, and an optical one is lower again by the exciton's binding. Where the gap is indirect, a value that isn't said to be direct or indirect may be the lowest direct gap.", "Measured: band gap 12.2 eV.", "Measured: band gap 12.4 eV (reflectance).", "Measured: band gap 12.0 eV.", "Measured: cohesive energy 336.82 kcal/mol (single crystal, atomization enthalpy at 298.15 K).", "Measured: cohesive energy 4.91 eV per atom (heats of formation).", "Measured: cohesive energy 5.08 eV per atom.", "Measured: density 3.177 g/cm³ (sellaite, rutile type, 291 K, X-ray diffraction).", "Measured: density 3.18 g/cm³ (Irtran-1).", "Measured: density 3.177 g/cm³ (sellaite, X-ray).", "Measured: formation enthalpy -3.807 eV/atom (sellaite, 298 K).", "Measured: formation enthalpy -264 kcal/mol (298 K).", "Measured: formation enthalpy -263.8 kcal/mol (298 K).", "Measured: optical gap 11.8 eV (single crystal).", "Measured: optical gap 11.8 eV (single crystal, approximate one-photon absorption edge).", "Measured: volume 10.87 Å³/atom (diffraction).", "Measured: volume 10.88 Å³/atom (diffraction).", "Measured: volume 10.73 Å³/atom (diffraction)."], "structure": {"cell": {"a": 4.622, "c": 3.046}, "sites": [["Mg", "2a", 0, 0, 0], ["F", "4f", 0.3029, 0.3029, 0]], "relaxed_in": "r²SCAN", "before_relaxation": {"source": "a measured one from the Crystallography Open Database", "space_group": "P4_2/mnm", "cell": {"a": 4.625, "c": 3.052}, "sites": [["Mg", "2a", 0, 0, 0], ["F", "4f", 0.303, 0.303, 0]]}}, "notes_on_the_results": {"notes": ["Through its 6 F, Mg shares edges with 2 Mg, and corners with 8 Mg (Mg–F–Mg 130°).", "Another structure of this formula, one built by analogy with a form of ZnF₂, in space group Pbcn, lies 7 meV per atom above the crystal.", "The relaxed crystal is itself among the listed phases, one from the Materials Project, and the Materials Project or the COD lists a sample in its space group.", "No moments survive from a start with parallel spins.", "The band gap is direct, at Γ."]}, "run_times": {"relaxation_and_ground_state": ["r²SCAN single point, 2 runs (6 atoms): 7 s (588 k-points) and 17 s (128 k-points, spin-polarised) on 4 vCPUs (Intel Xeon).", "r²SCAN relaxation (6 atoms, 128 k-points, 5 steps): 10 s on 4 vCPUs (Intel Xeon).", "r²SCAN single point with band energies, 2 runs (6 atoms, 128 k-points): 6 s (bands at 3 k-points) and 11 s (bands at 108 k-points) on 4 vCPUs (Intel Xeon).", "Together these used 3.4 vCPU-minutes."]}}